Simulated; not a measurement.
{"material": "amorphous Ta₂Zr₂O₉ on Si", "family": "amorphous insulators on silicon, germanium and other cubic channels", "design": {"channel": "Si", "host": "Zr", "guest": "Ta", "share": 0.5, "nitrogen": 0}, "what": "one periodic stack of amorphous Ta₂Zr₂O₉ and Si(001), with two interfaces", "formula": "Ta16Zr16O88Si88", "method": "A stack is periodic, with two abrupt interfaces on Si(001), and has no native oxide, interlayer, hydrogen or fixed charge. The insulator has just enough extra anions to take the electrons of the faces' cut bonds. The insulator was melted and quenched between the faces by the learned potential PET-MAD, with every mass set to 25 u, under restraints that keep the channel whole, its back bonds free of anions, the anions apart and the film unpolarised. Then r²SCAN relaxed it for up to about eight steps at one k-point, with the channel's inner planes held, and lined up the two sides by the potentials at their atoms. The insulator's edges are medians over 6 cells of the glass alone, which PET-MAD quenched and r²SCAN relaxed. They are from PBE0 with 1/ε∞ of exact exchange, in one snapshot of PET-MAD's zero-point and 300 K vibrations. The channel's edges are HSE06's at r²SCAN's lattice, with the valence edge raised as spin–orbit coupling raises r²SCAN's. The code is our DFT code, but for the channel's lattice and spin–orbit shift and the glass's ε∞, which are VASP's.", "check_against_measurements": {"summary": "This method failed its check, against internal photoemission from one group on 12 channels and photoemission from seven groups on silicon. Between channels, a change in the insulator's conduction edge over the channel's valence edge was 0.68 eV off (root mean square), where 0.5 was allowed and predicting no change gives 0.70. A change of insulator was 0.69 eV off for electrons, against 0.64, and 0.87 for holes, against 0.92. Without silica, both were about twice as far off as predicting no change. Against internal photoemission, the conduction edges of insulators other than silica lay 0.5 eV too low on silicon, on average, and 0.5 eV too high on germanium. Barriers for holes were 0.7 eV too high on average, and Al₂O₃'s and HfO₂'s on silicon 0.9 to 2.3 eV too high. Nine of the alloy channels weren't compared, SiGe among them. The channel's gap, which the barrier for electrons subtracts, is unchecked, as are the density, the permittivity and the bonds.", "properties": {}}, "caveats": ["The potential feels no long-range field, and it sets where the ions near the interface end up, and so the interface's dipole. Melting eight pairs again in r²SCAN moved their mean barriers by up to 0.7 eV, and the standard errors leave that out.", "A stack has a gap if r²SCAN gives it over 0.3 eV at its one k-point. The others are averaged in, and the mean is unsound if they are the majority.", "By our own rule, a cell is partly crystallised if its cations' strongest Bragg peak is over half a perfect crystal's. Glassy ones have 0.15 to 0.4 of it, and some lie between.", "The hybrid's gaps of these glasses can miss those of real films by about 2 eV either way. Silica's is 9.9 eV against a measured 8.9 (Afanas'ev and Stesmans, 2000)."], "against_photoemission": "This very pair wasn't compared. In the check's Ta₂O₅ on Si, the barrier for holes is 0.53 eV above one group's measured value. In the check's ZrO₂ on Si, the insulator's conduction edge over the channel's valence edge is 0.57 eV below the median of 3 series of measurements (whose values span 1.0 eV), and the barrier for holes is 0.30 eV above the median of 3 series of measurements (whose values span 0.6 eV). This design may miss by another amount.", "this_stack": {"electron_barrier_ev": 0.433, "hole_barrier_ev": 4.002, "r2scan_gap_at_one_k_point_ev": 0.681}, "mean_of_all_stacks": {"electron_barrier_ev": 0.8, "hole_barrier_ev": 3.636, "percent_with_a_gap": 100.0}, "partly_crystallised": false, "strongest_bragg_peak_of_the_cations": 0.232, "mean_atom_of_the_channel_faces": {"bonds_to_insulator_anions": 2.0, "bonds_to_insulator_cations": 0.0, "bonds_along_the_face": 0.0, "share_with_under_four_bonds": 0.0}, "largest_force_left_ev_angstrom": 0.086, "quench_ps": 13.8, "structure_from_learned_potential": {"lattice_angstrom": [[10.88, 0.0, 0.0], [0.0, 10.88, 0.0], [0.0, 0.0, 31.927]], "sites_fractional": [["Si", 0.0257, 0.0249, 0.4255], ["Si", 0.237, 0.2259, 0.4331], ["Si", 0.9831, 0.4725, 0.4243], ["Si", 0.2798, 0.7691, 0.428], ["Si", 0.4833, 0.9762, 0.4288], ["Si", 0.7789, 0.2699, 0.4219], ["Si", 0.5233, 0.5158, 0.4274], ["Si", 0.7295, 0.7223, 0.4316], ["Si", 0.1351, 0.3693, 0.3859], ["Si", 0.3767, 0.1223, 0.3867], ["Si", 0.1318, 0.875, 0.3856], ["Si", 0.3827, 0.626, 0.3845], ["Si", 0.6284, 0.3765, 0.3832], ["Si", 0.8833, 0.125, 0.3814], ["Si", 0.628, 0.8697, 0.3867], ["Si", 0.8756, 0.6247, 0.3859], ["Si", 0.0063, 0.2533, 0.3403], ["Si", 0.2521, 0.0015, 0.3416], ["Si", 0.0015, 0.7512, 0.343], ["Si", 0.2527, 0.5015, 0.3427], ["Si", 0.4996, 0.249, 0.3426], ["Si", 0.7499, 0.998, 0.3424], ["Si", 0.5032, 0.7515, 0.3411], ["Si", 0.7522, 0.5023, 0.3408], ["Si", 0.125, 0.125, 0.2982], ["Si", 0.375, 0.375, 0.2982], ["Si", 0.125, 0.625, 0.2982], ["Si", 0.375, 0.875, 0.2982], ["Si", 0.625, 0.125, 0.2982], ["Si", 0.875, 0.375, 0.2982], ["Si", 0.625, 0.625, 0.2982], ["Si", 0.875, 0.875, 0.2982], ["Si", 0.0, 0.0, 0.2556], ["Si", 0.25, 0.25, 0.2556], ["Si", 0.0, 0.5, 0.2556], ["Si", 0.25, 0.75, 0.2556], ["Si", 0.5, 0.0, 0.2556], ["Si", 0.75, 0.25, 0.2556], ["Si", 0.5, 0.5, 0.2556], ["Si", 0.75, 0.75, 0.2556], ["Si", 0.125, 0.375, 0.213], ["Si", 0.375, 0.125, 0.213], ["Si", 0.125, 0.875, 0.213], ["Si", 0.375, 0.625, 0.213], ["Si", 0.625, 0.375, 0.213], ["Si", 0.875, 0.125, 0.213], ["Si", 0.625, 0.875, 0.213], ["Si", 0.875, 0.625, 0.213], ["Si", 0.0, 0.25, 0.1704], ["Si", 0.25, 0.0, 0.1704], ["Si", 0.0, 0.75, 0.1704], ["Si", 0.25, 0.5, 0.1704], ["Si", 0.5, 0.25, 0.1704], ["Si", 0.75, 0.0, 0.1704], ["Si", 0.5, 0.75, 0.1704], ["Si", 0.75, 0.5, 0.1704], ["Si", 0.125, 0.125, 0.1278], ["Si", 0.375, 0.375, 0.1278], ["Si", 0.125, 0.625, 0.1278], ["Si", 0.375, 0.875, 0.1278], ["Si", 0.625, 0.125, 0.1278], ["Si", 0.875, 0.375, 0.1278], ["Si", 0.625, 0.625, 0.1278], ["Si", 0.875, 0.875, 0.1278], ["Si", 0.9985, 0.0035, 0.0859], ["Si", 0.2474, 0.2537, 0.0875], ["Si", 0.995, 0.5069, 0.0844], ["Si", 0.2462, 0.7549, 0.0848], ["Si", 0.4987, 0.003, 0.0843], ["Si", 0.747, 0.2553, 0.0842], ["Si", 0.5031, 0.4996, 0.0855], ["Si", 0.7471, 0.756, 0.0844], ["Si", 0.1298, 0.3849, 0.0457], ["Si", 0.3723, 0.1343, 0.0447], ["Si", 0.1235, 0.8841, 0.0418], ["Si", 0.3785, 0.6309, 0.0457], ["Si", 0.6303, 0.3832, 0.0394], ["Si", 0.8785, 0.1342, 0.0437], ["Si", 0.6301, 0.8897, 0.0402], ["Si", 0.8738, 0.6355, 0.0406], ["Si", 0.0282, 0.2408, 0.0049], ["Si", 0.2307, 0.032, 0.0013], ["Si", 0.971, 0.7904, 0.9999], ["Si", 0.2696, 0.4938, 0.0034], ["Si", 0.4704, 0.2829, 0.003], ["Si", 0.773, 0.0071, 0.997], ["Si", 0.5243, 0.7331, 0.0047], ["Si", 0.7362, 0.5317, 0.9949], ["O", 0.7317, 0.2045, 0.4643], ["O", 0.9989, 0.5635, 0.6564], ["O", 0.1413, 0.6317, 0.7155], ["Zr", 0.6882, 0.8165, 0.8534], ["O", 0.2676, 0.7637, 0.903], ["O", 0.785, 0.5036, 0.9475], ["O", 0.4612, 0.4503, 0.4664], ["Ta", 0.0647, 0.742, 0.6764], ["O", 0.8557, 0.4976, 0.8533], ["Zr", 0.5986, 0.5712, 0.5905], ["O", 0.9062, 0.8176, 0.6853], ["O", 0.8701, 0.8954, 0.9867], ["Ta", 0.5211, 0.2036, 0.8172], ["Ta", 0.1308, 0.6039, 0.5089], ["O", 0.2097, 0.5536, 0.962], ["O", 0.3208, 0.274, 0.5709], ["O", 0.8841, 0.3491, 0.714], ["Ta", 0.064, 0.8739, 0.8256], ["O", 0.5852, 0.7426, 0.569], ["Zr", 0.8742, 0.0882, 0.8396], ["O", 0.2572, 0.0368, 0.6339], ["O", 0.4193, 0.9854, 0.6993], ["O", 0.4892, 0.5485, 0.6415], ["Ta", 0.2506, 0.7454, 0.7548], ["O", 0.5922, 0.6514, 0.761], ["Zr", 0.247, 0.4131, 0.7778], ["O", 0.4113, 0.9939, 0.5628], ["O", 0.9261, 0.2401, 0.8742], ["O", 0.949, 0.3092, 0.6032], ["O", 0.4636, 0.4777, 0.7298], ["O", 0.2213, 0.6993, 0.4687], ["Zr", 0.2449, 0.1498, 0.8596], ["O", 0.5284, 0.9972, 0.9147], ["Ta", 0.3119, 0.8995, 0.6622], ["O", 0.0648, 0.4786, 0.7855], ["O", 0.3695, 0.3883, 0.9906], ["O", 0.125, 0.1344, 0.989], ["O", 0.6532, 0.9761, 0.5409], ["O", 0.4606, 0.7842, 0.9625], ["O", 0.9813, 0.3156, 0.9624], ["O", 0.2867, 0.2679, 0.4781], ["O", 0.4474, 0.36, 0.7987], ["O", 0.0235, 0.7384, 0.9562], ["O", 0.2623, 0.5162, 0.5289], ["O", 0.075, 0.4921, 0.8891], ["O", 0.5988, 0.5234, 0.8404], ["Zr", 0.9478, 0.6104, 0.8106], ["Ta", 0.9429, 0.4773, 0.6044], ["O", 0.7361, 0.0885, 0.9564], ["O", 0.3179, 0.9813, 0.8712], ["O", 0.8787, 0.3724, 0.4379], ["O", 0.0379, 0.5179, 0.4698], ["O", 0.6569, 0.953, 0.6281], ["Ta", 0.4993, 0.6114, 0.6947], ["O", 0.6955, 0.3922, 0.7692], ["O", 0.2286, 0.8766, 0.802], ["O", 0.1746, 0.2469, 0.9068], ["O", 0.6037, 0.1649, 0.7601], ["O", 0.6227, 0.6292, 0.9899], ["O", 0.898, 0.9579, 0.5619], ["O", 0.1785, 0.3756, 0.7238], ["Ta", 0.5672, 0.4913, 0.7844], ["Zr", 0.5416, 0.985, 0.7457], ["O", 0.8909, 0.6001, 0.7461], ["O", 0.6258, 0.6183, 0.4428], ["Zr", 0.7931, 0.9737, 0.667], ["O", 0.7907, 0.7251, 0.8064], ["O", 0.4947, 0.8018, 0.8697], ["O", 0.4101, 0.8335, 0.7632], ["O", 0.7916, 0.1768, 0.5463], ["Ta", 0.5508, 0.9058, 0.5824], ["O", 0.5962, 0.9137, 0.805], ["O", 0.5104, 0.2197, 0.9601], ["O", 0.1716, 0.8591, 0.7091], ["O", 0.0286, 0.533, 0.5597], ["O", 0.5227, 0.4717, 0.5521], ["O", 0.784, 0.769, 0.4763], ["O", 0.1629, 0.7896, 0.6339], ["O", 0.9289, 0.9412, 0.8002], ["O", 0.6647, 0.6661, 0.6871], ["O", 0.432, 0.8405, 0.6277], ["Ta", 0.7719, 0.2435, 0.7412], ["O", 0.7804, 0.5227, 0.5984], ["O", 0.7042, 0.6803, 0.8945], ["O", 0.09, 0.1223, 0.5591], ["O", 0.0458, 0.7505, 0.5257], ["O", 0.7897, 0.958, 0.8718], ["Zr", 0.2696, 0.1108, 0.5751], ["O", 0.363, 0.7182, 0.6998], ["Zr", 0.3905, 0.3743, 0.5197], ["Zr", 0.4126, 0.8937, 0.824], ["O", 0.5494, 0.037, 0.469], ["O", 0.6578, 0.3479, 0.9008], ["O", 0.8626, 0.1779, 0.783], ["O", 0.2165, 0.2703, 0.8151], ["O", 0.4175, 0.074, 0.7982], ["Zr", 0.0209, 0.471, 0.7205], ["O", 0.2995, 0.6013, 0.7833], ["O", 0.3798, 0.8733, 0.4442], ["O", 0.9142, 0.0698, 0.6347], ["O", 0.9628, 0.9716, 0.4679], ["O", 0.076, 0.0379, 0.8526], ["Zr", 0.6158, 0.1634, 0.915], ["O", 0.0194, 0.7387, 0.8607], ["O", 0.757, 0.1289, 0.6983], ["O", 0.2933, 0.9785, 0.9588], ["O", 0.6957, 0.9026, 0.7234], ["O", 0.0726, 0.739, 0.7824], ["O", 0.5307, 0.234, 0.5262], ["Ta", 0.0306, 0.3347, 0.9065], ["Zr", 0.1325, 0.6562, 0.9172], ["Ta", 0.9278, 0.124, 0.5785], ["O", 0.4344, 0.2029, 0.8685], ["Ta", 0.3958, 0.8867, 0.9206], ["O", 0.6696, 0.1637, 0.8445], ["Zr", 0.9096, 0.8583, 0.5107], ["Ta", 0.7213, 0.5056, 0.889], ["O", 0.127, 0.1251, 0.4416], ["Zr", 0.7552, 0.7279, 0.7393], ["Ta", 0.6475, 0.1306, 0.5095]]}, "structure_after_r2scan": {"lattice_angstrom": [[10.88, 0.0, 0.0], [0.0, 10.88, 0.0], [0.0, 0.0, 31.927]], "sites_fractional": [["Si", 0.0255, 0.0225, 0.4232], ["Si", 0.2335, 0.2252, 0.4292], ["Si", 0.9786, 0.4702, 0.4224], ["Si", 0.277, 0.7663, 0.4259], ["Si", 0.48, 0.972, 0.426], ["Si", 0.7765, 0.2669, 0.4208], ["Si", 0.5215, 0.5146, 0.4262], ["Si", 0.7276, 0.7199, 0.4286], ["Si", 0.1319, 0.3697, 0.3846], ["Si", 0.3757, 0.1213, 0.3856], ["Si", 0.1299, 0.8723, 0.3845], ["Si", 0.3807, 0.6233, 0.3838], ["Si", 0.6261, 0.3739, 0.3832], ["Si", 0.8808, 0.1226, 0.3809], ["Si", 0.6268, 0.868, 0.3855], ["Si", 0.8741, 0.623, 0.3846], ["Si", 0.0039, 0.2516, 0.3397], ["Si", 0.251, 0.0001, 0.3409], ["Si", 0.0002, 0.7496, 0.342], ["Si", 0.2512, 0.5005, 0.3417], ["Si", 0.4988, 0.2479, 0.3418], ["Si", 0.7486, 0.9968, 0.3415], ["Si", 0.5014, 0.7496, 0.3404], ["Si", 0.7499, 0.4998, 0.3403], ["Si", 0.125, 0.125, 0.2982], ["Si", 0.375, 0.375, 0.2982], ["Si", 0.125, 0.625, 0.2982], ["Si", 0.375, 0.875, 0.2982], ["Si", 0.625, 0.125, 0.2982], ["Si", 0.875, 0.375, 0.2982], ["Si", 0.625, 0.625, 0.2982], ["Si", 0.875, 0.875, 0.2982], ["Si", 0.0, 0.0, 0.2556], ["Si", 0.25, 0.25, 0.2556], ["Si", 0.0, 0.5, 0.2556], ["Si", 0.25, 0.75, 0.2556], ["Si", 0.5, 0.0, 0.2556], ["Si", 0.75, 0.25, 0.2556], ["Si", 0.5, 0.5, 0.2556], ["Si", 0.75, 0.75, 0.2556], ["Si", 0.125, 0.375, 0.213], ["Si", 0.375, 0.125, 0.213], ["Si", 0.125, 0.875, 0.213], ["Si", 0.375, 0.625, 0.213], ["Si", 0.625, 0.375, 0.213], ["Si", 0.875, 0.125, 0.213], ["Si", 0.625, 0.875, 0.213], ["Si", 0.875, 0.625, 0.213], ["Si", 0.0, 0.25, 0.1704], ["Si", 0.25, 0.0, 0.1704], ["Si", 0.0, 0.75, 0.1704], ["Si", 0.25, 0.5, 0.1704], ["Si", 0.5, 0.25, 0.1704], ["Si", 0.75, 0.0, 0.1704], ["Si", 0.5, 0.75, 0.1704], ["Si", 0.75, 0.5, 0.1704], ["Si", 0.125, 0.125, 0.1278], ["Si", 0.375, 0.375, 0.1278], ["Si", 0.125, 0.625, 0.1278], ["Si", 0.375, 0.875, 0.1278], ["Si", 0.625, 0.125, 0.1278], ["Si", 0.875, 0.375, 0.1278], ["Si", 0.625, 0.625, 0.1278], ["Si", 0.875, 0.875, 0.1278], ["Si", 0.9991, 0.0014, 0.0856], ["Si", 0.2474, 0.2523, 0.0871], ["Si", 0.9956, 0.505, 0.084], ["Si", 0.2469, 0.7529, 0.0845], ["Si", 0.4989, 0.0013, 0.0841], ["Si", 0.7473, 0.2537, 0.0841], ["Si", 0.5025, 0.4986, 0.0853], ["Si", 0.7472, 0.7535, 0.0841], ["Si", 0.1276, 0.3806, 0.0445], ["Si", 0.3691, 0.1292, 0.044], ["Si", 0.1208, 0.8782, 0.041], ["Si", 0.3754, 0.6258, 0.0447], ["Si", 0.6262, 0.3781, 0.039], ["Si", 0.8752, 0.1288, 0.0433], ["Si", 0.6271, 0.8839, 0.0395], ["Si", 0.8702, 0.6291, 0.0394], ["Si", 0.0249, 0.2339, 0.005], ["Si", 0.2251, 0.0279, 0.0013], ["Si", 0.9674, 0.7837, 0.9996], ["Si", 0.2696, 0.4857, 0.0022], ["Si", 0.4667, 0.277, 0.0028], ["Si", 0.772, 0.9975, 0.9971], ["Si", 0.5215, 0.7268, 0.004], ["Si", 0.7285, 0.5254, 0.9946], ["O", 0.7267, 0.2014, 0.4632], ["O", 0.9878, 0.5516, 0.6552], ["O", 0.1264, 0.6172, 0.715], ["Zr", 0.6738, 0.8008, 0.8527], ["O", 0.2541, 0.757, 0.9007], ["O", 0.7725, 0.4882, 0.9464], ["O", 0.4595, 0.4521, 0.4664], ["Ta", 0.0506, 0.7265, 0.6752], ["O", 0.8408, 0.4797, 0.8531], ["Zr", 0.59, 0.5648, 0.5897], ["O", 0.8943, 0.8055, 0.6837], ["O", 0.8695, 0.8889, 0.9838], ["Ta", 0.5087, 0.1907, 0.8171], ["Ta", 0.1273, 0.6019, 0.5069], ["O", 0.2085, 0.5433, 0.96], ["O", 0.3097, 0.2639, 0.5682], ["O", 0.8694, 0.3357, 0.7137], ["Ta", 0.0525, 0.8579, 0.8266], ["O", 0.5715, 0.7351, 0.5668], ["Zr", 0.8637, 0.0737, 0.8383], ["O", 0.244, 0.0254, 0.6338], ["O", 0.4071, 0.9709, 0.6986], ["O", 0.4832, 0.5384, 0.641], ["Ta", 0.2342, 0.7305, 0.7544], ["O", 0.5794, 0.6358, 0.7579], ["Zr", 0.2293, 0.3944, 0.7775], ["O", 0.3952, 0.9844, 0.562], ["O", 0.9137, 0.2244, 0.8735], ["O", 0.9384, 0.3006, 0.601], ["O", 0.4555, 0.4624, 0.7267], ["O", 0.2187, 0.6964, 0.467], ["Zr", 0.229, 0.1366, 0.8603], ["O", 0.5163, 0.9864, 0.9118], ["Ta", 0.2975, 0.8868, 0.6616], ["O", 0.0498, 0.4628, 0.7851], ["O", 0.3695, 0.3825, 0.987], ["O", 0.121, 0.1297, 0.9868], ["O", 0.6363, 0.9733, 0.5408], ["O", 0.4518, 0.7767, 0.9618], ["O", 0.9714, 0.3058, 0.9621], ["O", 0.2823, 0.27, 0.4744], ["O", 0.431, 0.3452, 0.7963], ["O", 0.0178, 0.7269, 0.9556], ["O", 0.2566, 0.5122, 0.5276], ["O", 0.0624, 0.481, 0.8876], ["O", 0.5845, 0.509, 0.8385], ["Zr", 0.9335, 0.5951, 0.8115], ["Ta", 0.9339, 0.4689, 0.6019], ["O", 0.7324, 0.0746, 0.9552], ["O", 0.3059, 0.9703, 0.8696], ["O", 0.8756, 0.37, 0.4369], ["O", 0.0327, 0.5188, 0.4679], ["O", 0.6422, 0.941, 0.6272], ["Ta", 0.4886, 0.6017, 0.6943], ["O", 0.679, 0.376, 0.7688], ["O", 0.2154, 0.8609, 0.8018], ["O", 0.159, 0.2402, 0.9052], ["O", 0.5899, 0.1508, 0.759], ["O", 0.6182, 0.6252, 0.9858], ["O", 0.8841, 0.95, 0.5597], ["O", 0.1633, 0.361, 0.7232], ["Ta", 0.5503, 0.4772, 0.7829], ["Zr", 0.5277, 0.9711, 0.7452], ["O", 0.8792, 0.587, 0.7454], ["O", 0.6243, 0.617, 0.4412], ["Zr", 0.7776, 0.9615, 0.6662], ["O", 0.7777, 0.7087, 0.8056], ["O", 0.4817, 0.7884, 0.8693], ["O", 0.3938, 0.8182, 0.7623], ["O", 0.781, 0.1698, 0.5457], ["Ta", 0.5366, 0.8973, 0.5808], ["O", 0.5831, 0.8901, 0.8029], ["O", 0.5068, 0.208, 0.9602], ["O", 0.1591, 0.8429, 0.709], ["O", 0.0217, 0.5274, 0.5583], ["O", 0.5136, 0.4635, 0.5527], ["O", 0.7841, 0.7692, 0.4731], ["O", 0.1496, 0.7775, 0.6333], ["O", 0.9215, 0.9245, 0.799], ["O", 0.6544, 0.6607, 0.6855], ["O", 0.4151, 0.8295, 0.626], ["Ta", 0.7564, 0.2288, 0.7404], ["O", 0.7725, 0.5178, 0.5952], ["O", 0.6881, 0.6644, 0.8929], ["O", 0.0773, 0.1113, 0.5586], ["O", 0.0452, 0.7484, 0.525], ["O", 0.7786, 0.9424, 0.869], ["Zr", 0.2567, 0.1025, 0.5746], ["O", 0.3491, 0.7048, 0.6982], ["Zr", 0.382, 0.3699, 0.5169], ["Zr", 0.3989, 0.8777, 0.8236], ["O", 0.5451, 0.032, 0.4669], ["O", 0.6402, 0.333, 0.8975], ["O", 0.8494, 0.1588, 0.7809], ["O", 0.2012, 0.2458, 0.8125], ["O", 0.4124, 0.0561, 0.7972], ["Zr", 0.0062, 0.4576, 0.72], ["O", 0.2869, 0.5834, 0.7809], ["O", 0.3761, 0.8709, 0.4421], ["O", 0.897, 0.0594, 0.6338], ["O", 0.9654, 0.9692, 0.4665], ["O", 0.0616, 0.0215, 0.8532], ["Zr", 0.6086, 0.1467, 0.9159], ["O", 0.0035, 0.7212, 0.8601], ["O", 0.7389, 0.1191, 0.6962], ["O", 0.2839, 0.973, 0.9575], ["O", 0.6844, 0.8912, 0.7229], ["O", 0.0613, 0.7214, 0.7829], ["O", 0.5215, 0.2307, 0.5231], ["Ta", 0.0137, 0.3249, 0.9059], ["Zr", 0.1242, 0.6424, 0.9171], ["Ta", 0.9146, 0.1146, 0.5778], ["O", 0.4155, 0.1932, 0.8662], ["Ta", 0.3824, 0.876, 0.9206], ["O", 0.6562, 0.1467, 0.8435], ["Zr", 0.9087, 0.8539, 0.5081], ["Ta", 0.7061, 0.4898, 0.8889], ["O", 0.1253, 0.124, 0.439], ["Zr", 0.7438, 0.7158, 0.7382], ["Ta", 0.6385, 0.1264, 0.5073]]}, "definitions": "The barrier for holes is the channel's valence edge less the insulator's, and that for electrons is the insulator's conduction edge less the channel's. By our own rule, the glass's valence edge passes over one filled level for every 20 anions, which in oxides usually puts it 0.2 to 0.7 eV under the highest, and with nitrogen can put it further. Its conduction edge passes over up to as many empty levels that are spread over fewer than ten atoms.", "run_times": ["r²SCAN and HSE06 on the channel's crystal in our DFT code (8 atoms): 26 s on 16 vCPUs (Intel Xeon).", "melt, quench and vibrations of the glass with PET-MAD, 6 runs (104 atoms): 978 to 2,252 s each on 4 vCPUs (AMD EPYC, Intel Xeon).", "r²SCAN relaxation of the glass in our DFT code, 6 runs (104 atoms): 138 to 628 s each on 16 vCPUs (AMD EPYC, Intel Xeon).", "levels of the glass in our DFT code, once with HSE06 and twice with dielectric-dependent PBE0, 6 runs (104 atoms): 210 to 450 s each on 16 vCPUs (AMD EPYC).", "melt and quench of the insulator on the channel with PET-MAD, 10 runs (208 atoms): 458 to 1,160 s each on 16 vCPUs (AMD EPYC, Intel Xeon).", "r²SCAN relaxation of the stack in our DFT code, 10 runs (208 atoms): 94 to 381 s each on 16 vCPUs (AMD EPYC, Intel Xeon)."]}